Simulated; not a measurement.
{"formula": "Mg17InAl11", "space_group": "Cm", "property": "relaxed structure and formation energy", "method": {"name": "r²SCAN", "program": "dft", "known_error": "On alloys and other crystals with few anions or none in our tests, it missed measured formation enthalpies by 0.05 eV per atom and volumes by 1.5% on average. Its competing phases and elements may have used any of our builds. Put on one zero, their energies agreed within 0.13 meV per atom in nine of ten, but about one magnetic run in fifty ended in another state."}, "notes": ["A learned potential took the relaxation's first steps, and DFT finished it. No distortion of lower symmetry was looked for, except any that an order of spins or orbitals brings, so the crystal may be unstable against one.", "The hull is built from a list of measured and predicted phases of these elements, in the same method. Most of those were relaxed by a learned potential and then loosely by DFT, which in a few left the potential's cell as it was.", "The states at the Fermi level are averaged over about 0.1 eV.", "A label such as Mg1 counts that element's sites, in the structure's order.", "The formation energy is relative to hcp Mg, tetragonal In and fcc Al.", "Our list of phases has no other structure of this formula, so none was compared.", "The relaxed crystal is itself among the listed phases, one from the Materials Project."], "values": {"formation_energy_eV_per_atom": -0.021, "energy_above_hull_meV_per_atom": 9, "cohesive_energy_eV_per_atom": 2.47, "band_gap_eV": 0.0, "states_at_fermi_level_per_eV_per_atom": 0.31, "unenhanced_sommerfeld_coefficient_mJ_per_K2_per_mol_of_atoms": 0.74, "density_g_per_cm3": 2.36, "volume_Å3_per_atom": 20.0, "magnetic_order": "none", "dimensions_of_bonding": 3, "is_polar": true, "nearest_neighbours_Å": {"Al–Al": 2.68, "In–Al": 2.78, "Mg–Al": 2.86, "Mg–Mg": 3.0}, "neighbours": {"Mg1": "7 Mg (4 at 3.00 to 3.12 and 3 at 3.51 to 3.56 Å) and 7 Al at 3.04 to 3.46 Å", "Mg2": "4 Mg (1 at 3.10, 1 at 3.12 and 2 at 3.17 Å), 11 Al at 3.18 to 3.26 Å and 1 In at 3.28 Å", "Mg3 and Mg11": "1 In at 2.90 to 3.01 Å, 4 Al at 2.88 to 3.14 Å and 8 Mg (7 at 3.00 to 3.21 and 1 at 3.62 Å)", "Mg4": "7 Mg (4 at 3.03 to 3.10 and 3 at 3.52 to 3.62 Å), 6 Al (4 at 3.07 and 2 at 3.08 Å) and 1 In at 3.61 Å [2 more Al at 3.59 Å]", "Mg5 and Mg10": "5 Al at 2.86 to 3.18 Å and 8 Mg at 3.03 to 3.51 Å", "Mg6 and Mg8": "5 Al at 2.86 to 3.19 Å and 8 Mg (7 at 3.01 to 3.15 and 1 at 3.52 to 3.56 Å)", "Mg7": "4 Al (1 at 2.87, 2 at 2.94 and 1 at 3.26 Å), 8 Mg at 3.08 to 3.45 Å and 1 In at 3.16 Å", "Mg9": "7 Mg at 3.01 to 3.62 Å, 8 Al at 3.08 to 3.57 Å and 1 In at 3.15 Å", "In": "3 Al (1 at 2.78 and 2 at 2.87 Å) and 9 Mg at 2.90 to 3.61 Å [distorted icosahedron]", "Al1": "2 Al at 2.72 Å, 1 In at 2.78 Å and 9 Mg at 2.86 to 3.46 Å [distorted icosahedron]", "Al2, Al3, Al4 and Al6": "3 Al at 2.68 to 2.77 Å and 8 Mg at 2.87 to 3.20 Å", "Al5": "2 Al at 2.68 and 2.78 Å, 8 Mg at 2.86 to 3.24 Å and 1 In at 2.87 Å"}, "lowest_mixture_of_other_formulas": [{"formula": "Mg3Al2", "space_group": "P4_132", "share_of_atoms": 0.733, "formation_energy_eV_per_atom": -0.018, "structure_is_from": "OQMD"}, {"formula": "Mg3In", "space_group": "Pm-3m", "share_of_atoms": 0.138, "formation_energy_eV_per_atom": -0.111, "structure_is_from": "the Materials Project"}, {"formula": "MgAl2", "space_group": "P6_3/mmc", "share_of_atoms": 0.129, "formation_energy_eV_per_atom": -0.012, "structure_is_from": "the Materials Project"}], "energy_above_that_mixture_meV_per_atom": 9}, "structure": {"cell": {"a": 10.503, "b": 14.84, "c": 9.106, "beta": 125.19}, "sites": [["Mg", "2a", 0, 0, 0], ["Mg", "2a", 0.0071, 0, 0.3475], ["Mg", "2a", 0.3121, 0, 0.0591], ["Mg", "2a", 0.3477, 0, 0.6865], ["Mg", "2a", 0.6066, 0, 0.6318], ["Mg", "4b", 0.019, 0.3019, 0.6626], ["Mg", "4b", 0.043, 0.3538, 0.3468], ["Mg", "4b", 0.2019, 0.1998, 0.0297], ["Mg", "4b", 0.3349, 0.3255, 0.3499], ["Mg", "4b", 0.3463, 0.3416, 0.7422], ["Mg", "4b", 0.4441, 0.1597, 0.9438], ["In", "2a", 0.6318, 0, 0.1683], ["Al", "2a", 0.8268, 0, 0.5422], ["Al", "4b", 0.0018, 0.1832, 0.1603], ["Al", "4b", 0.0996, 0.0934, 0.7136], ["Al", "4b", 0.1885, 0.183, 0.5306], ["Al", "4b", 0.2313, 0.4063, 0.9754], ["Al", "4b", 0.2797, 0.0907, 0.3446]], "relaxed_in": "r²SCAN", "before_relaxation": {"source": "a calculated one from the Materials Project", "space_group": "Cm", "cell": {"a": 10.612, "b": 14.936, "c": 9.202, "beta": 125.02}, "sites": [["Mg", "2a", 0, 0, 0], ["Mg", "2a", 0.0066, 0, 0.3456], ["Mg", "2a", 0.3103, 0, 0.0561], ["Mg", "2a", 0.3451, 0, 0.6848], ["Mg", "2a", 0.6039, 0, 0.6295], ["Mg", "4b", 0.0175, 0.3015, 0.6609], ["Mg", "4b", 0.0419, 0.354, 0.3456], ["Mg", "4b", 0.2007, 0.1993, 0.0279], ["Mg", "4b", 0.3339, 0.3256, 0.3475], ["Mg", "4b", 0.3448, 0.3418, 0.7403], ["Mg", "4b", 0.4429, 0.1601, 0.9411], ["In", "2a", 0.6313, 0, 0.165], ["Al", "2a", 0.8258, 0, 0.5411], ["Al", "4b", 0.0023, 0.1829, 0.1604], ["Al", "4b", 0.0972, 0.0933, 0.711], ["Al", "4b", 0.1871, 0.1826, 0.5291], ["Al", "4b", 0.2321, 0.406, 0.9733], ["Al", "4b", 0.2786, 0.0908, 0.3439]]}}, "notes_on_the_results": {"notes": ["No moments survive from a start with parallel spins."]}, "run_times": {"relaxation_and_ground_state": ["The learned potential PET-MAD, first guess at the structure, which DFT may not use (29 atoms): 13 s on 4 vCPUs (Intel Xeon).", "r²SCAN single point, 3 runs (29 atoms): from 45 s (60 k-points, light settings) to 2.0 min (60 k-points, spin-polarised, light settings) on 4 vCPUs (Intel Xeon), summing to 3.8 min.", "r²SCAN single point (29 atoms, 180 k-points): 33 s on 16 vCPUs (AMD EPYC).", "r²SCAN relaxation (29 atoms, 4×4×4 k-mesh, 4 steps): 4 s on one H100 GPU.", "r²SCAN single point with band energies (29 atoms, 90 k-points, bands at 156 k-points): 72 s on 16 vCPUs (AMD EPYC).", "Together these used 44 vCPU-minutes and 4 s of an H100."]}}